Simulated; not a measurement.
{"material": "amorphous Ba₀.₆In₀.₄O₁.₂ on 4H-SiC", "family": "amorphous insulators on GaN and silicon carbide", "design": {"channel": "4H-SiC", "host": "Ba", "guest": "In", "share": 0.4, "nitrogen": 0}, "what": "one cell of amorphous Ba₀.₆In₀.₄O₁.₂", "formula": "Ba27In18O54", "method": "Quenched from the melt with the learned potential PET-MAD, which also gave the vibrations, and relaxed with its cell in r²SCAN (our DFT code). The gap with vibrations is from one snapshot, so its difference from the gap at rest is noisy. A gap is at Γ. It passes over one filled level for every 20 anions, and up to as many empty ones that are spread over fewer than ten atoms. The optical permittivity is from r²SCAN in VASP.", "check_against_measurements": {"summary": "Barriers for holes were compared with 18 photoemission values from three groups, mostly of simple oxides on GaN. A change of insulator within one group's values was 0.63 eV off, against 1.03 eV for predicting no change, but among the metal oxides alone it was hardly better than predicting no change. Barriers for electrons failed the same check (1.6 eV off, no better than no change), and oxynitrides, the interface's own dipole and the other properties are unchecked.", "properties": {"barrier for holes": {"bar": "missed, with an error in a change of 0.63 eV, where 0.5 was allowed and predicting no change gives 1.03", "least_change_taken_as_resolved": "0.65 eV"}}, "failed": {"barrier for electrons": "an error in a change of 1.63 eV, against a bar of 0.50 and 1.60 for predicting no change"}}, "known_limit": "Against 12 measured cases on GaN and SiC, ten of this method's conduction edges were within about 0.8 eV, as often high as low. MgO's was about 3 eV too low, and that of an oxide of Al and Ti 1.5 eV too high. So a change in the barrier for electrons between insulators was no better than predicting none.", "caveats": ["By our own rule, a cell is partly crystallised if its cations' strongest Bragg peak is over half a perfect crystal's. Glassy ones have 0.15 to 0.4 of it, and some lie between.", "The hybrid's gaps of these glasses can miss those of real films by about 2 eV either way. Silica's is 9.9 eV against a measured 8.9 (Afanas'ev and Stesmans, 2000), and MgO's barriers on GaN are 2.3 eV for holes and 0.1 for electrons, against a measured 1.2 and 2.8 (Supardan and colleagues, 2019)."], "quench_ps": 13.8, "partly_crystallised": false, "density_g_cm3": 5.552, "optical_permittivity_zz": 3.676, "gap_ev": {"r2scan": 1.921, "hse06": 2.835, "dielectric_dependent_pbe0": 3.741, "dielectric_dependent_pbe0_with_vibrations": 3.6}, "cations": {"Ba": {"anions_around": 5.296, "median_bond_angstrom": 2.678}, "In": {"anions_around": 4.667, "median_bond_angstrom": 2.123}}, "largest_force_left_ev_angstrom": 0.055, "structure_from_learned_potential": {"lattice_angstrom": [[12.561, 0.0, 0.0], [0.0, 12.561, 0.0], [0.0, 0.0, 12.561]], "sites_fractional": [["In", 0.0331, 0.6441, 0.7046], ["In", 0.482, 0.8305, 0.1651], ["O", 0.1263, 0.4411, 0.9386], ["Ba", 0.853, 0.7337, 0.4405], ["Ba", 0.5879, 0.8914, 0.5789], ["O", 0.5245, 0.288, 0.8482], ["In", 0.557, 0.0238, 0.0337], ["Ba", 0.91, 0.4562, 0.9301], ["O", 0.1822, 0.2734, 0.7347], ["O", 0.8782, 0.2742, 0.811], ["Ba", 0.273, 0.268, 0.9327], ["O", 0.8838, 0.9678, 0.7377], ["In", 0.5445, 0.2912, 0.0197], ["Ba", 0.3566, 0.0102, 0.4537], ["O", 0.0824, 0.7054, 0.5569], ["O", 0.8795, 0.6963, 0.6688], ["O", 0.5959, 0.0123, 0.8765], ["In", 0.8224, 0.8186, 0.7636], ["O", 0.4057, 0.298, 0.6328], ["O", 0.2421, 0.8487, 0.4401], ["Ba", 0.0837, 0.1566, 0.3994], ["Ba", 0.4066, 0.5576, 0.0829], ["In", 0.7098, 0.2934, 0.8244], ["O", 0.9007, 0.4144, 0.1416], ["O", 0.0141, 0.6735, 0.8715], ["O", 0.4281, 0.9183, 0.0299], ["O", 0.8947, 0.158, 0.3187], ["O", 0.7388, 0.9265, 0.4313], ["Ba", 0.1069, 0.5898, 0.3753], ["O", 0.1979, 0.5955, 0.7388], ["In", 0.3173, 0.1667, 0.6741], ["O", 0.3925, 0.3223, 0.0863], ["Ba", 0.8063, 0.0578, 0.9031], ["O", 0.1383, 0.9303, 0.0191], ["Ba", 0.8209, 0.0701, 0.5489], ["Ba", 0.7895, 0.242, 0.1671], ["Ba", 0.0984, 0.3794, 0.1623], ["In", 0.5245, 0.1213, 0.7731], ["O", 0.3578, 0.1058, 0.8263], ["Ba", 0.9047, 0.9565, 0.2799], ["O", 0.0244, 0.7932, 0.3442], ["O", 0.276, 0.671, 0.9733], ["In", 0.7268, 0.7706, 0.0801], ["Ba", 0.9731, 0.8127, 0.018], ["Ba", 0.6231, 0.0419, 0.3054], ["Ba", 0.4775, 0.6236, 0.3794], ["O", 0.9646, 0.2289, 0.5652], ["O", 0.0557, 0.6147, 0.1209], ["O", 0.7818, 0.4009, 0.5838], ["O", 0.2118, 0.098, 0.5724], ["O", 0.7164, 0.4571, 0.8536], ["O", 0.6407, 0.9138, 0.132], ["O", 0.4659, 0.0674, 0.6255], ["O", 0.6726, 0.1785, 0.7096], ["O", 0.3862, 0.7093, 0.2184], ["O", 0.8944, 0.5652, 0.341], ["Ba", 0.2625, 0.3565, 0.4825], ["Ba", 0.5559, 0.795, 0.8743], ["O", 0.9976, 0.989, 0.5086], ["O", 0.1354, 0.0205, 0.2486], ["Ba", 0.3032, 0.7066, 0.5776], ["O", 0.4397, 0.9568, 0.267], ["O", 0.3815, 0.7669, 0.7673], ["O", 0.9132, 0.0343, 0.0787], ["In", 0.0873, 0.8582, 0.4837], ["In", 0.8893, 0.5847, 0.1773], ["In", 0.6455, 0.5408, 0.9836], ["O", 0.8478, 0.758, 0.1889], ["In", 0.4632, 0.4095, 0.7445], ["In", 0.166, 0.4331, 0.7706], ["O", 0.5916, 0.4337, 0.097], ["O", 0.01, 0.4724, 0.7132], ["O", 0.576, 0.6997, 0.0755], ["O", 0.1503, 0.2022, 0.08], ["O", 0.351, 0.2137, 0.3525], ["O", 0.5452, 0.1552, 0.1293], ["O", 0.6983, 0.2283, 0.9775], ["Ba", 0.2871, 0.9104, 0.8892], ["Ba", 0.7021, 0.5701, 0.6821], ["O", 0.331, 0.4524, 0.8309], ["O", 0.5385, 0.4795, 0.6207], ["In", 0.9126, 0.3461, 0.665], ["O", 0.0909, 0.3791, 0.3635], ["Ba", 0.8791, 0.3645, 0.3974], ["O", 0.5107, 0.579, 0.8856], ["Ba", 0.493, 0.3303, 0.2739], ["Ba", 0.0522, 0.1024, 0.6941], ["In", 0.0732, 0.0613, 0.0981], ["Ba", 0.2068, 0.829, 0.232], ["O", 0.4799, 0.7671, 0.4925], ["O", 0.6714, 0.7785, 0.7142], ["O", 0.3064, 0.5427, 0.4324], ["O", 0.783, 0.8367, 0.9311], ["Ba", 0.6027, 0.2918, 0.5472], ["In", 0.128, 0.6043, 0.9693], ["O", 0.6514, 0.2486, 0.3494], ["In", 0.3468, 0.6209, 0.8295], ["Ba", 0.3259, 0.1175, 0.1801], ["O", 0.7892, 0.6083, 0.0345]]}, "structure_after_r2scan": {"lattice_angstrom": [[13.028, 0.127, 0.016], [0.127, 12.102, -0.279], [0.016, -0.279, 12.6]], "sites_fractional": [["In", 0.0311, 0.6399, 0.708], ["In", 0.4853, 0.8271, 0.1492], ["O", 0.1142, 0.4319, 0.9428], ["Ba", 0.8665, 0.7326, 0.4696], ["Ba", 0.5951, 0.9098, 0.5807], ["O", 0.5254, 0.2897, 0.8464], ["In", 0.5616, 0.0207, 0.0278], ["Ba", 0.9024, 0.4543, 0.9269], ["O", 0.1742, 0.2533, 0.75], ["O", 0.867, 0.2615, 0.7952], ["Ba", 0.2745, 0.2649, 0.9416], ["O", 0.8769, 0.9597, 0.7352], ["In", 0.5498, 0.289, 0.0147], ["Ba", 0.3544, 0.9851, 0.4499], ["O", 0.0695, 0.717, 0.5636], ["O", 0.8761, 0.676, 0.6771], ["O", 0.598, 0.0108, 0.8707], ["In", 0.8146, 0.8089, 0.7655], ["O", 0.383, 0.305, 0.6505], ["O", 0.2317, 0.8266, 0.4297], ["Ba", 0.0966, 0.1683, 0.4148], ["Ba", 0.4025, 0.5422, 0.0663], ["In", 0.7044, 0.2884, 0.8134], ["O", 0.8931, 0.4167, 0.1373], ["O", 0.0232, 0.6755, 0.8753], ["O", 0.4322, 0.9209, 0.0213], ["O", 0.9792, 0.1848, 0.2512], ["O", 0.7371, 0.9451, 0.4342], ["Ba", 0.1114, 0.5955, 0.3712], ["O", 0.1909, 0.5807, 0.7222], ["In", 0.3096, 0.1602, 0.6785], ["O", 0.4049, 0.3204, 0.0886], ["Ba", 0.8089, 0.0535, 0.906], ["O", 0.1349, 0.9246, 0.0571], ["Ba", 0.8169, 0.0783, 0.5743], ["Ba", 0.8099, 0.229, 0.1484], ["Ba", 0.0811, 0.3594, 0.1713], ["In", 0.5169, 0.1199, 0.7751], ["O", 0.3603, 0.0997, 0.8272], ["Ba", 0.8905, 0.9502, 0.2911], ["O", 0.0131, 0.7986, 0.3436], ["O", 0.257, 0.6709, 0.9855], ["In", 0.7267, 0.77, 0.0696], ["Ba", 0.9701, 0.8214, 0.0269], ["Ba", 0.612, 0.0485, 0.3065], ["Ba", 0.4712, 0.6529, 0.3785], ["O", 0.9596, 0.2295, 0.5578], ["O", 0.0464, 0.616, 0.1345], ["O", 0.7775, 0.3944, 0.5752], ["O", 0.2117, 0.0744, 0.5795], ["O", 0.7155, 0.4588, 0.8416], ["O", 0.6387, 0.9132, 0.1303], ["O", 0.4628, 0.0765, 0.6208], ["O", 0.6589, 0.1687, 0.6999], ["O", 0.3979, 0.7035, 0.2044], ["O", 0.8916, 0.5659, 0.3465], ["Ba", 0.2974, 0.3741, 0.4739], ["Ba", 0.5368, 0.7903, 0.8541], ["O", 0.9891, 0.9954, 0.5036], ["O", 0.1789, 0.0322, 0.2721], ["Ba", 0.2918, 0.7146, 0.5848], ["O", 0.4419, 0.9515, 0.2621], ["O", 0.3535, 0.772, 0.7825], ["O", 0.9199, 0.0308, 0.082], ["In", 0.0875, 0.8671, 0.476], ["In", 0.885, 0.5895, 0.182], ["In", 0.6412, 0.5446, 0.9716], ["O", 0.8384, 0.7635, 0.1869], ["In", 0.4558, 0.4217, 0.7585], ["In", 0.1581, 0.4209, 0.7765], ["O", 0.5902, 0.4422, 0.0858], ["O", 0.007, 0.4639, 0.7209], ["O", 0.5781, 0.7032, 0.044], ["O", 0.171, 0.1883, 0.0833], ["O", 0.4307, 0.2304, 0.3705], ["O", 0.5609, 0.1583, 0.1279], ["O", 0.7013, 0.2332, 0.9685], ["Ba", 0.2701, 0.9226, 0.913], ["Ba", 0.6881, 0.5605, 0.6702], ["O", 0.317, 0.453, 0.8452], ["O", 0.5259, 0.4655, 0.6188], ["In", 0.9035, 0.3499, 0.6612], ["O", 0.1262, 0.3823, 0.3679], ["Ba", 0.8691, 0.3608, 0.3925], ["O", 0.5023, 0.5639, 0.8672], ["Ba", 0.546, 0.3457, 0.2665], ["Ba", 0.0487, 0.0974, 0.6922], ["In", 0.0741, 0.0714, 0.141], ["Ba", 0.2141, 0.8268, 0.2203], ["O", 0.4588, 0.8038, 0.5046], ["O", 0.6703, 0.7781, 0.7038], ["O", 0.3149, 0.5653, 0.4285], ["O", 0.7844, 0.8368, 0.9289], ["Ba", 0.5639, 0.2701, 0.544], ["In", 0.116, 0.5984, 0.9868], ["O", 0.7014, 0.2486, 0.3307], ["In", 0.3122, 0.6242, 0.8337], ["Ba", 0.343, 0.1341, 0.1974], ["O", 0.7838, 0.6034, 0.0327]]}, "run_times": ["r²SCAN and HSE06 on the channel's crystal in our DFT code (8 atoms): 8 s on 16 vCPUs (Intel Xeon).", "melt, quench and vibrations of the glass with PET-MAD, 6 runs (99 atoms): 694 to 1,998 s each on 4 vCPUs (AMD EPYC, Intel Xeon).", "r²SCAN relaxation of the glass in our DFT code, 6 runs (99 atoms): 405 to 1,136 s each on 16 vCPUs (Intel Xeon).", "levels of the glass in our DFT code, once with HSE06 and twice with dielectric-dependent PBE0, 6 runs (99 atoms): 442 to 890 s each on 16 vCPUs (Intel Xeon).", "melt and quench of the insulator on the channel with PET-MAD, 10 runs (268 atoms): 1,232 to 2,537 s each on 16 vCPUs (AMD EPYC).", "r²SCAN relaxation of the stack in our DFT code, 10 runs (364 atoms): 293 to 583 s each on 16 vCPUs (Intel Xeon)."]}